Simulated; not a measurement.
{"material": "amorphous Si₀.₇Ga₀.₃O₁.₈₅ on SiGe", "family": "amorphous insulators on silicon, germanium and other cubic channels", "design": {"channel": "SiGe", "host": "Si", "guest": "Ga", "share": 0.3, "nitrogen": 0}, "what": "one cell of amorphous Si₀.₇Ga₀.₃O₁.₈₅", "formula": "Ga12O74Si28", "method": "Quenched from the melt with the learned potential PET-MAD, which also gave the vibrations, and relaxed with its cell in r²SCAN (our DFT code). The gap with vibrations is from one snapshot, so its difference from the gap at rest is noisy. A gap is at Γ. It passes over one filled level for every 20 anions, and up to as many empty ones that are spread over fewer than ten atoms. The optical permittivity is from r²SCAN in VASP.", "check_against_measurements": {"summary": "This method failed its check, against internal photoemission from one group on 12 channels and photoemission from seven groups on silicon. Between channels, a change in the insulator's conduction edge over the channel's valence edge was 0.68 eV off (root mean square), where 0.5 was allowed and predicting no change gives 0.70. A change of insulator was 0.69 eV off for electrons, against 0.64, and 0.87 for holes, against 0.92. Without silica, both were about twice as far off as predicting no change. Against internal photoemission, the conduction edges of insulators other than silica lay 0.5 eV too low on silicon, on average, and 0.5 eV too high on germanium. Barriers for holes were 0.7 eV too high on average, and Al₂O₃'s and HfO₂'s on silicon 0.9 to 2.3 eV too high. Nine of the alloy channels weren't compared, SiGe among them. The channel's gap, which the barrier for electrons subtracts, is unchecked, as are the density, the permittivity and the bonds.", "properties": {}}, "caveats": ["By our own rule, a cell is partly crystallised if its cations' strongest Bragg peak is over half a perfect crystal's. Glassy ones have 0.15 to 0.4 of it, and some lie between.", "The hybrid's gaps of these glasses can miss those of real films by about 2 eV either way. Silica's is 9.9 eV against a measured 8.9 (Afanas'ev and Stesmans, 2000)."], "quench_ps": 13.8, "partly_crystallised": false, "density_g_cm3": 2.68, "optical_permittivity_zz": 2.257, "gap_ev": {"r2scan": 4.642, "hse06": 5.837, "dielectric_dependent_pbe0": 8.652, "dielectric_dependent_pbe0_with_vibrations": 8.189}, "cations": {"Ga": {"anions_around": 4.25, "median_bond_angstrom": 1.85}, "Si": {"anions_around": 4.036, "median_bond_angstrom": 1.62}}, "largest_force_left_ev_angstrom": 0.021, "structure_from_learned_potential": {"lattice_angstrom": [[12.123, 0.0, 0.0], [0.0, 12.123, 0.0], [0.0, 0.0, 12.123]], "sites_fractional": [["Si", 0.8881, 0.8277, 0.5563], ["Ga", 0.8931, 0.5982, 0.3406], ["Ga", 0.7996, 0.2547, 0.7875], ["Ga", 0.9082, 0.1207, 0.3006], ["Si", 0.732, 0.0193, 0.8943], ["O", 0.1977, 0.2773, 0.1388], ["O", 0.9144, 0.167, 0.4411], ["O", 0.3681, 0.2725, 0.7581], ["Si", 0.9323, 0.4902, 0.1073], ["O", 0.2424, 0.9308, 0.8474], ["O", 0.6907, 0.8777, 0.3588], ["O", 0.1157, 0.1867, 0.7536], ["Si", 0.5083, 0.3279, 0.2344], ["O", 0.1812, 0.9946, 0.6366], ["O", 0.4998, 0.2206, 0.9221], ["O", 0.2989, 0.1331, 0.9071], ["O", 0.4254, 0.8642, 0.0509], ["O", 0.2474, 0.9931, 0.0582], ["O", 0.998, 0.2923, 0.601], ["Ga", 0.1038, 0.5012, 0.3261], ["O", 0.3058, 0.9715, 0.4475], ["Si", 0.7242, 0.4534, 0.7416], ["Ga", 0.9852, 0.4696, 0.8243], ["Si", 0.6373, 0.1343, 0.2131], ["O", 0.0057, 0.7766, 0.2769], ["O", 0.9962, 0.802, 0.9061], ["Si", 0.019, 0.1237, 0.8178], ["O", 0.0361, 0.9154, 0.1103], ["O", 0.0147, 0.3815, 0.1102], ["Ga", 0.0256, 0.7571, 0.758], ["O", 0.8468, 0.9562, 0.5662], ["Si", 0.6637, 0.6365, 0.9202], ["Si", 0.8497, 0.0251, 0.6789], ["O", 0.0971, 0.3544, 0.3163], ["O", 0.4167, 0.2759, 0.151], ["O", 0.4303, 0.4045, 0.3202], ["O", 0.3534, 0.9077, 0.6556], ["Si", 0.7122, 0.7531, 0.3895], ["O", 0.9842, 0.6195, 0.8043], ["Si", 0.2316, 0.8956, 0.7174], ["O", 0.6582, 0.5679, 0.0389], ["Si", 0.9612, 0.89, 0.2167], ["O", 0.7072, 0.1586, 0.8911], ["Si", 0.3085, 0.3386, 0.0992], ["Si", 0.1067, 0.2998, 0.679], ["O", 0.7511, 0.9963, 0.763], ["O", 0.6239, 0.9632, 0.9421], ["O", 0.7608, 0.0978, 0.2508], ["O", 0.3107, 0.8999, 0.2452], ["Si", 0.0742, 0.2979, 0.1963], ["Si", 0.3356, 0.9199, 0.1204], ["O", 0.8355, 0.8673, 0.167], ["O", 0.6762, 0.548, 0.8222], ["O", 0.5917, 0.4123, 0.1741], ["O", 0.5745, 0.2266, 0.2903], ["O", 0.9258, 0.2081, 0.8569], ["Si", 0.3029, 0.0086, 0.5762], ["O", 0.4298, 0.3296, 0.5586], ["O", 0.322, 0.337, 0.9661], ["O", 0.8434, 0.0002, 0.9624], ["O", 0.9566, 0.9802, 0.3101], ["O", 0.409, 0.784, 0.4047], ["O", 0.852, 0.4127, 0.7757], ["O", 0.5746, 0.0172, 0.2025], ["O", 0.6388, 0.1887, 0.0914], ["O", 0.6262, 0.4285, 0.4364], ["O", 0.4397, 0.6151, 0.2724], ["O", 0.5602, 0.7176, 0.9125], ["Si", 0.7405, 0.4425, 0.5007], ["Si", 0.8894, 0.2379, 0.5451], ["Si", 0.3434, 0.2599, 0.6266], ["O", 0.8348, 0.5028, 0.4326], ["O", 0.0057, 0.8207, 0.4927], ["O", 0.9503, 0.5077, 0.9699], ["O", 0.0841, 0.0553, 0.9221], ["O", 0.7771, 0.6836, 0.2881], ["O", 0.1639, 0.7834, 0.7118], ["Ga", 0.9205, 0.6657, 0.9408], ["Si", 0.0658, 0.7553, 0.395], ["Si", 0.4704, 0.6654, 0.3963], ["Si", 0.3544, 0.5119, 0.2651], ["O", 0.7185, 0.5043, 0.6192], ["O", 0.4314, 0.5754, 0.4853], ["O", 0.9793, 0.5327, 0.2344], ["O", 0.8008, 0.7488, 0.4907], ["O", 0.0029, 0.188, 0.2072], ["O", 0.601, 0.6857, 0.4128], ["O", 0.6724, 0.33, 0.7519], ["O", 0.8062, 0.4427, 0.1311], ["O", 0.2177, 0.3025, 0.6056], ["O", 0.0993, 0.4031, 0.7613], ["Si", 0.6224, 0.2335, 0.9691], ["Ga", 0.4848, 0.4365, 0.4771], ["Ga", 0.9733, 0.9323, 0.9782], ["Si", 0.6828, 0.4433, 0.0816], ["O", 0.7735, 0.7131, 0.9369], ["O", 0.3533, 0.1299, 0.5902], ["O", 0.6438, 0.8013, 0.1287], ["O", 0.0399, 0.6217, 0.4118], ["O", 0.2452, 0.5437, 0.3304], ["O", 0.3221, 0.4663, 0.143], ["O", 0.9044, 0.7898, 0.6805], ["Ga", 0.5672, 0.8378, 0.0008], ["Ga", 0.6941, 0.9251, 0.2187], ["O", 0.8979, 0.6431, 0.0949], ["O", 0.6685, 0.3593, 0.9769], ["Ga", 0.7751, 0.7234, 0.1286], ["Si", 0.3733, 0.2429, 0.8859], ["Si", 0.2211, 0.0308, 0.9308], ["Si", 0.3051, 0.8595, 0.376], ["O", 0.8341, 0.1593, 0.6499], ["O", 0.9667, 0.0216, 0.7467], ["O", 0.1935, 0.7893, 0.39], ["O", 0.7904, 0.3225, 0.5319]]}, "structure_after_r2scan": {"lattice_angstrom": [[11.725, -0.2, -0.139], [-0.2, 12.237, -0.219], [-0.139, -0.219, 12.131]], "sites_fractional": [["Si", 0.903, 0.831, 0.552], ["Ga", 0.8886, 0.6022, 0.3511], ["Ga", 0.7968, 0.2507, 0.7895], ["Ga", 0.8932, 0.1227, 0.2935], ["Si", 0.7293, 0.0136, 0.8945], ["O", 0.1786, 0.2704, 0.1422], ["O", 0.8718, 0.1552, 0.4346], ["O", 0.3612, 0.295, 0.7599], ["Si", 0.9351, 0.5047, 0.1063], ["O", 0.2463, 0.9262, 0.8637], ["O", 0.6908, 0.8747, 0.3489], ["O", 0.1197, 0.1919, 0.7556], ["Si", 0.4997, 0.3244, 0.236], ["O", 0.1932, 0.99, 0.6493], ["O", 0.4959, 0.2364, 0.9172], ["O", 0.3028, 0.1318, 0.8873], ["O", 0.4211, 0.8568, 0.0609], ["O", 0.2858, 0.0203, 0.0677], ["O", 0.9956, 0.2712, 0.5917], ["Ga", 0.0977, 0.5061, 0.3326], ["O", 0.3298, 0.9705, 0.4651], ["Si", 0.7166, 0.4429, 0.7408], ["Ga", 0.9877, 0.4683, 0.8214], ["Si", 0.5948, 0.1203, 0.2], ["O", 0.0303, 0.7946, 0.2749], ["O", 0.9942, 0.8046, 0.9017], ["Si", 0.0253, 0.1279, 0.8237], ["O", 0.0559, 0.9279, 0.1051], ["O", 0.0167, 0.3972, 0.1092], ["Ga", 0.0368, 0.7534, 0.758], ["O", 0.847, 0.9508, 0.5685], ["Si", 0.6519, 0.6238, 0.9233], ["Si", 0.8451, 0.0225, 0.681], ["O", 0.0816, 0.3592, 0.3194], ["O", 0.4034, 0.2727, 0.1492], ["O", 0.4225, 0.4019, 0.3211], ["O", 0.3738, 0.9173, 0.6771], ["Si", 0.718, 0.7535, 0.3789], ["O", 0.9923, 0.6173, 0.8035], ["Si", 0.2464, 0.8961, 0.7312], ["O", 0.6301, 0.5531, 0.034], ["Si", 0.9828, 0.898, 0.2101], ["O", 0.7034, 0.1508, 0.8897], ["Si", 0.2917, 0.3328, 0.1003], ["Si", 0.1064, 0.2943, 0.673], ["O", 0.7459, 0.9867, 0.7628], ["O", 0.6207, 0.9549, 0.9438], ["O", 0.7188, 0.0675, 0.2339], ["O", 0.3227, 0.9115, 0.2535], ["Si", 0.056, 0.3068, 0.1958], ["Si", 0.3802, 0.9526, 0.1406], ["O", 0.8543, 0.8624, 0.1574], ["O", 0.6735, 0.5379, 0.8237], ["O", 0.5895, 0.4032, 0.1763], ["O", 0.5616, 0.2195, 0.2856], ["O", 0.9285, 0.2106, 0.8601], ["Si", 0.3197, 0.0091, 0.5934], ["O", 0.435, 0.3344, 0.5606], ["O", 0.3015, 0.3315, 0.9676], ["O", 0.8467, 0.0006, 0.9625], ["O", 0.9573, 0.9932, 0.2979], ["O", 0.4309, 0.7886, 0.4018], ["O", 0.8505, 0.4068, 0.7672], ["O", 0.495, 0.0266, 0.1858], ["O", 0.6179, 0.1715, 0.0832], ["O", 0.6238, 0.4243, 0.427], ["O", 0.443, 0.6096, 0.2731], ["O", 0.5543, 0.7091, 0.9077], ["Si", 0.7378, 0.4396, 0.5016], ["Si", 0.873, 0.2277, 0.5438], ["Si", 0.3472, 0.2645, 0.6287], ["O", 0.8387, 0.5046, 0.4437], ["O", 0.0225, 0.8415, 0.4892], ["O", 0.9433, 0.5057, 0.9643], ["O", 0.0926, 0.0602, 0.9262], ["O", 0.7803, 0.6832, 0.2765], ["O", 0.1796, 0.7805, 0.715], ["Ga", 0.9289, 0.6638, 0.9383], ["Si", 0.0807, 0.7667, 0.3957], ["Si", 0.476, 0.6654, 0.3967], ["Si", 0.3502, 0.5086, 0.2669], ["O", 0.7032, 0.4947, 0.6209], ["O", 0.4341, 0.5799, 0.4865], ["O", 0.9751, 0.5401, 0.242], ["O", 0.8195, 0.7499, 0.4728], ["O", 0.9608, 0.2087, 0.1975], ["O", 0.6128, 0.6788, 0.4141], ["O", 0.6635, 0.3202, 0.7555], ["O", 0.8023, 0.4668, 0.134], ["O", 0.2166, 0.2937, 0.5959], ["O", 0.0979, 0.4041, 0.7478], ["Si", 0.6206, 0.2277, 0.967], ["Ga", 0.4825, 0.4415, 0.4782], ["Ga", 0.9825, 0.9372, 0.9743], ["Si", 0.677, 0.4415, 0.0832], ["O", 0.7718, 0.6951, 0.9548], ["O", 0.3665, 0.1338, 0.6076], ["O", 0.6508, 0.8038, 0.1223], ["O", 0.0413, 0.6376, 0.4149], ["O", 0.2448, 0.5434, 0.3381], ["O", 0.308, 0.4603, 0.1461], ["O", 0.9177, 0.7827, 0.6703], ["Ga", 0.5553, 0.8301, 0.9985], ["Ga", 0.7161, 0.9172, 0.2114], ["O", 0.9248, 0.6501, 0.0937], ["O", 0.684, 0.3462, 0.9866], ["Ga", 0.7872, 0.7212, 0.1196], ["Si", 0.3648, 0.2506, 0.8815], ["Si", 0.2369, 0.0334, 0.9432], ["Si", 0.3258, 0.8668, 0.3779], ["O", 0.8213, 0.1531, 0.6505], ["O", 0.9666, 0.0257, 0.7493], ["O", 0.2148, 0.7895, 0.3989], ["O", 0.7848, 0.3223, 0.536]]}, "run_times": ["r²SCAN and HSE06 on the channel's crystal in our DFT code (8 atoms): 40 s on 16 vCPUs (AMD EPYC).", "melt, quench and vibrations of the glass with PET-MAD, 6 runs (114 atoms): 1,283 to 2,801 s each on 4 vCPUs (AMD EPYC, Intel Xeon).", "r²SCAN relaxation of the glass in our DFT code, 6 runs (114 atoms): 145 to 784 s each on 16 vCPUs (AMD EPYC, Intel Xeon).", "levels of the glass in our DFT code, once with HSE06 and twice with dielectric-dependent PBE0, 6 runs (114 atoms): 273 to 791 s each on 16 vCPUs (AMD EPYC, Intel Xeon).", "melt and quench of the insulator on the channel with PET-MAD, 10 runs (238 atoms): 671 to 2,438 s each on 16 vCPUs (AMD EPYC, Intel Xeon).", "r²SCAN relaxation of the stack in our DFT code, 10 runs (238 atoms): 186 to 750 s each on 16 vCPUs (AMD EPYC, Intel Xeon)."]}